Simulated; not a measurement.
{"formula": "V6SnAs", "space_group": "Pm-3", "property": "electric field gradients and quadrupole couplings", "method": {"name": "r²SCAN", "program": "dft", "known_error": "In our tests on 74 crystals, 83 quadrupole couplings of various elements lay typically 10% from the measured ones, and within 25% four times in five, though small ones can be far off."}, "notes": ["The gradients are for atoms at rest. Vzz is the tensor's principal value of largest size. A coupling is the size of eQVzz/h, for the isotope's tabulated quadrupole moment Q (Stone, IAEA, INDC(NDS)-0833, 2021).", "Spin–orbit coupling is left out, which can move the gradients at and beside Sn. In our tests it moved some heavy elements' by next to nothing, and Bi's in Bi₂Se₃ by over half."], "structure": {"cell": {"a": 4.824}, "sites": [["V", "6f", 0.2618, 0, 0.5], ["Sn", "1a", 0, 0, 0], ["As", "1b", 0.5, 0.5, 0.5]], "relaxed_in": "r²SCAN", "starting_structure": "a calculated one from the Open Quantum Materials Database"}, "values": {"sites": {"V": {"Vzz_1e21_V_per_m2": 1.28, "asymmetry": 0.09, "Vzz_axis": "along ⟨100⟩", "isotope": "51V", "quadrupole_coupling_size_MHz": 1.6, "highest_NQR_line_MHz": 0.343}, "Sn": {"Vzz_1e21_V_per_m2": 0.0}, "As": {"Vzz_1e21_V_per_m2": 0.0}}}, "ground_state": {"method": "r²SCAN", "program": "dft", "energy_above_hull_meV_per_atom": 38, "magnetic_order": "none"}, "notes_on_the_results": {"notes": ["Among the atoms of V, Vzz lies along 3 different directions.", "By Löwdin's projections, V's d orbitals hold 4.08 electrons, and dxy + dx²−y² − (dxz + dyz)/2 − dz² is +0.09, with z along the axis of Vzz. These counts move charge from anions to cations, so they compare only between sites with like neighbours, and to about 0.03 electron. A positive imbalance makes Vzz more positive, but uneven p orbitals, which aren't counted, often outweigh it."]}, "run_times": {"this_property": ["r²SCAN single point with electric field gradients (8 atoms, 3,456 k-points): 7 s on 16 vCPUs (AMD EPYC).", "r²SCAN single point with electric field gradients (8 atoms, 13×13×13 k-mesh): 18 s on 4 vCPUs (AMD EPYC).", "r²SCAN single point (8 atoms, 864 k-points): 13 s on 4 vCPUs (AMD EPYC).", "Together these used 3.9 vCPU-minutes."]}}